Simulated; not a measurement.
{"formula": "Rh2(SO4)3", "space_group": "R-3", "property": "dielectric response", "method": {"name": "r²SCAN perturbation theory, at 0 K", "program": "dft", "known_error": "In our tests against measurements, in r²SCAN, electronic permittivities under 5, in transition metals' compounds, were typically 10% off (4 crystals), and static ones under 20 were 4% off (85, mostly measured at room temperature)."}, "notes": ["The indices and the reflectance, at normal incidence, hold well below the gap and above the vibrations, and the polarisability is by Clausius and Mossotti's relation. A single permittivity is a mean over directions, and the single index and the reflectance follow from the mean electronic permittivity. The principal indices are listed lowest first, and the birefringence is their spread.", "Tensors have x along a and y in the plane of a and b, and a Born tensor is that of the atom at its site's listed position, with a row for each direction of the field. An element's sites are numbered in the structure's order.", "The listed frequencies are harmonic, at Γ and transverse, with each degenerate set given once. Stability away from Γ wasn't calculated.", "The remaining notes are on the crystal's structure and ground state.", "In our tests on compounds of Rh, Ir, Pd, Pt or Au with oxygen or a halogen, the gap in r²SCAN was typically 30 to 50% narrower than HSE06's, which may itself be too wide."], "structure": {"cell": {"a": 8.128, "c": 22.187}, "sites": [["Rh", "6c", 0, 0, 0.1432], ["Rh", "6c", 0, 0, 0.346], ["S", "18f", 0.0021, 0.2933, 0.7495], ["O", "18f", 0.0021, 0.7873, 0.1909], ["O", "18f", 0.0529, 0.2163, 0.0869], ["O", "18f", 0.0976, 0.2357, 0.3999], ["O", "18f", 0.0963, 0.5279, 0.3701]], "relaxed_in": "r²SCAN", "starting_structure": "a calculated one from the Materials Cloud three-dimensional crystals database, as copied in the data set Massive Atomic Diversity"}, "values": {"static_permittivity": 6.96, "electronic_permittivity": 4.29, "ionic_permittivity": 2.66, "refractive_index": 2.07, "principal_refractive_indices": [2.063, 2.077, 2.077], "birefringence": 0.015, "reflectance_below_the_gap": 0.122, "electronic_polarisability_Å3_per_formula_unit": 26.4, "static_permittivity_tensor": [[6.8, 0, 0], [0, 6.8, 0], [0, 0, 7.27]], "electronic_permittivity_tensor": [[4.31, 0, 0], [0, 4.31, 0], [0, 0, 4.25]], "born_charges_e": [{"site": "Rh1", "mean": 3.18, "tensor": [[3.06, -0.27, 0], [0.27, 3.06, 0], [0, 0, 3.41]]}, {"site": "Rh2", "mean": 3.29, "tensor": [[3.4, -0.03, 0], [0.03, 3.4, 0], [0, 0, 3.06]]}, {"site": "S", "mean": 4.69, "tensor": [[4.65, 1.21, 0.37], [-1.72, 4.5, -0.2], [0.15, 1.49, 4.91]]}, {"site": "O1", "mean": -1.74, "tensor": [[-1.05, 0.37, -0.89], [0.63, -1.57, 1.46], [-0.58, 0.71, -2.6]]}, {"site": "O2", "mean": -1.73, "tensor": [[-2.05, 0.77, -0.25], [1.47, -1.87, 0.64], [-0.95, 0.87, -1.27]]}, {"site": "O3", "mean": -1.76, "tensor": [[-1.48, 0.45, 0.29], [1.5, -2.61, -0.77], [1.04, -1.06, -1.19]]}, {"site": "O4", "mean": -1.61, "tensor": [[-0.87, -0.74, 0.72], [-0.01, -1.96, 1.12], [0.28, 1.24, -2.0]]}], "infrared_active_frequencies_cm-1": [117, 129, 138, 152, 180, 184, 228, 244, 267, 279, 301, 330, 345, 367, 442, 461, 483, 504, 578, 593, 623, 625, 654, 673, 1000, 1006, 1038, 1044, 1094, 1125, 1181, 1206], "permittivity_that_each_adds": [0.11, 0.06, 0.04, 0.06, 0.13, 0.05, 0.09, 0.04, 0.04, 0.06, 0.04, 0.04, 0.23, 0.37, 0.02, 0.01, 0.0, 0.01, 0.03, 0.02, 0.03, 0.0, 0.03, 0.03, 0.08, 0.08, 0.5, 0.26, 0.08, 0.06, 0.0, 0.04], "other_optical_frequencies_cm-1": [80, 116, 131, 152, 166, 180, 182, 207, 234, 235, 266, 291, 310, 314, 343, 353, 452, 458, 478, 498, 585, 592, 632, 634, 655, 681, 1003, 1014, 1044, 1052, 1083, 1109, 1149, 1198], "highest_polar_longitudinal_frequency_cm-1": 1248}, "ground_state": {"method": "r²SCAN", "program": "dft", "energy_above_hull_meV_per_atom": 0, "magnetic_order": "none"}, "notes_on_the_results": {"notes": ["Of the 2.66 that the ions add to the mean permittivity, 0.50 comes from the vibration at 1038 cm⁻¹ (kinetic energy 63% O and 37% S), 0.37 from that at 367 cm⁻¹ (50% O, 38% Rh and 12% S) and 0.26 from that at 1044 cm⁻¹ (66% O and 34% S). The lowest vibration that adds 0.1 or more is at 117 cm⁻¹ (70% O and 22% Rh), and adds 0.11. The polar vibrations' mean frequency, weighted by what each adds and taken over inverse squares, is 286 cm⁻¹.", "The lowest optical vibration's kinetic energy is 82% O and 13% Rh, and the highest one's 63% O and 37% S.", "The structure's symmetry forbids piezoelectricity."]}, "run_times": {"this_property": ["r²SCAN DFPT Γ-point phonons, permittivity and Born charges with their ground state (34 atoms, 50 k-points, further k-points of its own for the field's response): 2.0 min on 16 vCPUs (AMD EPYC)."]}}